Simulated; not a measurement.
{"formula": "BaMg2Ag3", "space_group": "Cmcm", "property": "orbital make-up of the electronic states", "method": {"name": "r²SCAN, with Löwdin's projections of the states", "program": "our DFT code", "known_error": "In our tests on 61 crystals, our DFT code and VASP agreed within 0.05 eV on a centre and 1 point on a share nine times in ten, but another choice of orbitals often changes a share by 10 to 60% of itself, and typically moves a centre by 0.1 eV, or by 0.3 for an early metal's d and 0.7 for a metal's p."}, "notes": ["Our DFT code projects the states on free atoms' orbitals, made orthogonal by Löwdin's method, and our own script averages over energy, so counts and shares are approximate.", "A shell's centre is the mean energy of the middle 80% of its filled states, over all its element's atoms, and its marks are the means around their 10% and 90% points. Its count includes its share of the bonds, so a formally empty shell has one too.", "Energies are from the Fermi level, and states are counted down to −12 eV, or −17 for Ba 5p. A shell may have gaps between its marks, so its centre is a mean and needn't be a level. Weight in a distant band can pull a mark far out, and the centre too.", "Densities of states are of both spins, and are converged to about 5%, except beside narrow peaks and in dips. Those at the Fermi level are averaged over about 0.1 eV, so beside a steep edge they take in its tail.", "The empty d shell of Ba is projected on for the shares, and not for the counts.", "The d shell of Ba is wide enough to take in part of the neighbours' states, so its weight at the Fermi level can be too high.", "These states are calculated without spin–orbit coupling, which would split Ba 5p."], "caution": "Some of these results are doubtful; see the notes after them.", "structure": {"cell": {"a": 11.247, "b": 9.057, "c": 5.907}, "sites": [["Ba", "4c", 0, 0.1888, 0.25], ["Mg", "8e", 0.2909, 0, 0], ["Ag", "4c", 0, 0.5711, 0.25], ["Ag", "8g", 0.1878, 0.7734, 0.25]], "relaxed_in": "r²SCAN", "starting_structure": "a calculated one from the Alexandria database"}, "values": {"filled_shells": {"Ba 5p": {"electrons_per_atom": 6.0, "centre_eV": -14.27, "lower_mark_eV": -14.4, "upper_mark_eV": -14.2}, "Ag 4d": {"electrons_per_atom": 9.9, "centre_eV": -5.07, "lower_mark_eV": -5.8, "upper_mark_eV": -4.4}}, "states_at_the_fermi_level_per_eV_per_atom": 0.49, "mean_states_per_eV_per_atom_in_ranges_from_the_fermi_level": {"−1.5 to 0 eV": 0.35, "−0.3 to 0 eV": 0.43, "0 to 0.3 eV": 0.51, "0 to 1.5 eV": 0.5}, "shares_at_the_fermi_level_percent": {"Ba 5d": 33, "Ag 4d": 3, "the rest": 64}, "states_at_the_fermi_level_per_eV_per_atom_of_its_element": {"Ba 5d": 0.96, "Ag 4d": 0.029}}, "ground_state": {"method": "r²SCAN", "program": "our DFT code", "energy_above_hull_meV_per_atom": 24, "magnetic_order": "none"}, "notes_on_the_results": {"notes": ["Within 1.5 eV of the Fermi level the density of states, per eV and atom and averaged over about 0.1 eV, is highest (0.65) at +0.50 eV. Within 1.5 eV of the Fermi level it is lowest (0.22) at the lower end of that range.", "The rest of the states lies in shells that aren't named, such as most elements' outer s, or in no orbital, as between the atoms. At the Fermi level it is so large that the named shells are a poor description. Most metals' empty p shells aren't projected on, so their neighbours' counts and shares take in part of that weight."]}, "run_times": {"this_property": ["Our DFT code, r²SCAN single point with density of states, 2 runs (12 atoms, 150 k-points, 1,100-point k-mesh for the density of states): 30 to 34 s each on 16 vCPUs (AMD EPYC).", "Of these, the runs added for the analysis of the shells (methods run: r²SCAN) used 9.1 vCPU-minutes.", "Of these, the runs added for the analysis of the Fermi level (methods run: r²SCAN) used 8.0 vCPU-minutes.", "A calculation may also rest on runs that weren't added for it."]}}